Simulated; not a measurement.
{"material": "amorphous Zn₆₁In₃₉ oxide", "family": "amorphous oxide semiconductors", "design": {"base": "In", "second": "Zn", "second_percent": 61, "third": null, "third_percent": 0, "fourth": null, "fourth_percent": 0}, "nominal_atomic_percent": {"In": 17.77, "O": 54.44, "Zn": 27.79}, "method": "One cell of this glass, which learned potentials quenched from the melt and DFT then relaxed. One cell's values scatter about the glass's. Springs kept the hot anions from pairing. So fast a quench leaves more disorder than a real glass has, and the composition may really crystallise or unmix. VASP then calculated the cells in r²SCAN+rVV10 at one k-point, without spin. A cell counts as relaxed if no force is over 0.15 eV/Å. A learned potential proposes how the ions follow a strain or a field, and directions in which it slides are pinned. That can leave one cell's modulus a fifth too high. The moduli are Voigt's averages, an upper bound. Neighbours are counted within 1.32 times the cation's usual distance to its three nearest anions, and their means are over the cations. The mean bond length averages each kind of bond's median. The formation energy is from the elements' crystals and molecules, whose runs had their own cutoff and k-meshes, with no correction. The electrons' responses are plain r²SCAN's. The spectrum is of independent electrons on a finer mesh, with the empty bands raised by HSE06's shift. Tauc's line is fitted where α is 30,000 to 200,000 per cm, and no gap is given where it ends well below the cells' lowest transitions. The index is at 633 nm, from ε∞ in a finite field, with that spectrum's dispersion.", "check_against_measurements": {"summary": "Against measurements on dense films and bulk glasses of oxides and oxynitrides, this method's mean error, and its root-mean-square error in a change, were: density 1% low and 5% (45 cases); Young's modulus 18% low and 21% (29 cases); index 1% high and 3% (34 cases); dielectric constant κ 3% low and 37% (76 cases); Tauc gap 13% low and 23% (31 cases, and 1 with no value). Over amorphous materials of all sorts, they were 1% high and 2% for 50 bond lengths, and 1% high and 13% for 53 coordination numbers. No formation energy or thermal conductivity was compared.", "properties": {"density": {"bar": "met", "least_change_taken_as_resolved": "12%"}, "Young's modulus": {"bar": "missed, with an error in a change of 21% (23% among films), against a bar of 11% and 64% for predicting no change", "least_change_taken_as_resolved": "26%"}, "refractive index": {"bar": "missed, with an error in a change of 4.1% among films, against a bar of 3.5% and 19% for predicting no change", "least_change_taken_as_resolved": "7%"}, "dielectric constant κ": {"bar": "missed, with an error in a change of 37% (45% among films), against a bar of 15% and 90% for predicting no change", "least_change_taken_as_resolved": "57%"}, "mean bond length": {"bar": "missed, with an error in a change of 2.7% among films, against a bar of 2% and 22% for predicting no change", "least_change_taken_as_resolved": "4%"}, "mean coordination number": {"bar": "missed, with an error in a change of 13% (15% among films), against a bar of 10% and 69% for predicting no change", "least_change_taken_as_resolved": "17%"}}}, "atoms_in_the_cell": {"In": 18, "O": 55, "Zn": 28}, "density_g_per_cm3": 6.285, "youngs_modulus_gpa": 103.02, "mean_coordination": 4.739, "mean_bond_length_angstrom": 2.073, "formation_energy_ev_per_atom": -1.641, "bulk_modulus_gpa": 109.654, "shear_modulus_gpa": 38.343, "failures": [], "structure_from_the_learned_potential": {"cubic_cell_side_angstrom": 10.834, "positions_angstrom": {"In": [[4.706, 10.789, 3.148], [7.318, 9.048, 8.584], [9.837, 9.121, 6.589], [10.225, 10.123, 3.517], [7.444, 0.679, 5.561], [0.997, 6.205, 7.247], [9.377, 6.518, 3.694], [2.817, 2.63, 0.487], [1.879, 7.99, 9.695], [7.23, 9.005, 3.048], [1.403, 7.123, 4.382], [2.205, 1.739, 3.551], [10.725, 1.709, 0.955], [5.183, 3.031, 2.918], [8.766, 4.252, 0.73], [6.85, 6.881, 6.198], [2.183, 9.933, 6.245], [7.846, 1.224, 9.142]], "O": [[0.553, 1.49, 7.895], [8.383, 10.604, 7.45], [8.496, 9.805, 4.76], [0.752, 9.294, 8.003], [6.633, 4.143, 3.955], [6.052, 1.975, 6.391], [8.459, 7.708, 7.392], [3.184, 2.788, 7.193], [0.855, 2.627, 4.838], [3.288, 0.408, 4.781], [0.236, 6.526, 9.176], [6.292, 7.685, 1.643], [9.398, 6.228, 1.552], [6.194, 10.663, 9.183], [8.697, 10.147, 2.004], [10.7, 8.105, 3.174], [0.795, 0.354, 2.471], [4.272, 6.252, 3.312], [4.215, 4.099, 1.281], [8.941, 2.136, 5.353], [7.441, 7.074, 4.157], [8.545, 2.919, 8.301], [1.557, 0.799, 10.652], [9.659, 4.578, 4.222], [0.089, 4.276, 7.22], [10.635, 7.256, 5.784], [2.763, 6.921, 8.127], [6.864, 2.199, 0.043], [2.021, 5.411, 5.568], [5.148, 5.577, 6.221], [3.696, 9.01, 10.165], [2.013, 6.434, 0.403], [8.402, 8.287, 10.192], [3.798, 1.512, 2.084], [10.477, 3.562, 10.596], [6.888, 4.943, 1.34], [0.276, 10.448, 5.453], [7.708, 4.983, 6.64], [0.57, 8.875, 0.37], [1.317, 2.998, 1.995], [3.42, 9.244, 2.229], [5.917, 10.471, 1.344], [6.503, 1.302, 3.482], [5.443, 4.774, 9.052], [2.21, 3.732, 9.624], [3.458, 10.831, 7.553], [8.152, 5.497, 9.884], [8.966, 2.458, 1.982], [4.108, 1.89, 9.82], [5.614, 9.294, 4.294], [5.671, 8.014, 7.739], [2.804, 8.295, 5.208], [1.304, 5.779, 2.839], [3.739, 3.227, 4.391], [9.561, 0.491, 10.286]], "Zn": [[0.574, 4.101, 3.485], [6.228, 3.846, 5.89], [2.519, 1.438, 8.599], [8.333, 3.134, 3.718], [0.39, 7.094, 1.393], [4.134, 8.123, 3.812], [9.532, 9.513, 0.326], [7.492, 1.029, 1.689], [7.625, 6.814, 0.525], [3.081, 5.65, 1.824], [5.329, 0.778, 10.723], [3.946, 3.657, 8.708], [0.309, 10.824, 9.16], [10.645, 1.471, 6.067], [5.775, 4.022, 0.03], [4.843, 8.773, 0.856], [7.332, 4.43, 8.492], [4.203, 1.552, 6.112], [1.975, 10.094, 1.167], [4.516, 9.591, 8.525], [10.496, 3.062, 8.706], [4.541, 6.328, 7.975], [9.228, 6.82, 9.026], [6.192, 5.922, 2.904], [3.808, 5.118, 4.893], [1.024, 5.041, 10.268], [9.31, 4.011, 6.178], [1.738, 3.564, 6.284]]}}, "structure_relaxed_by_dft": {"cubic_cell_side_angstrom": 10.807, "positions_angstrom": {"In": [[4.698, 10.768, 3.141], [7.299, 9.025, 8.555], [9.803, 9.099, 6.556], [10.212, 10.106, 3.5], [7.414, 0.662, 5.538], [0.976, 6.187, 7.216], [9.372, 6.509, 3.727], [2.808, 2.634, 0.474], [1.855, 7.975, 9.655], [7.216, 8.981, 3.028], [1.428, 7.112, 4.352], [2.206, 1.736, 3.527], [10.703, 1.7, 0.946], [5.192, 3.043, 2.886], [8.744, 4.238, 0.751], [6.824, 6.86, 6.176], [2.178, 9.917, 6.225], [7.824, 1.226, 9.098]], "O": [[0.562, 1.477, 7.864], [8.363, 10.576, 7.428], [8.481, 9.776, 4.743], [0.743, 9.255, 7.974], [6.611, 4.132, 3.977], [6.042, 1.952, 6.402], [8.434, 7.683, 7.366], [3.182, 2.789, 7.165], [0.857, 2.605, 4.818], [3.274, 0.396, 4.759], [0.226, 6.509, 9.15], [6.26, 7.645, 1.644], [9.352, 6.207, 1.573], [6.177, 10.636, 9.171], [8.681, 10.129, 1.997], [10.688, 8.095, 3.154], [0.809, 0.354, 2.448], [4.254, 6.234, 3.314], [4.191, 4.101, 1.275], [8.909, 2.108, 5.336], [7.421, 7.064, 4.143], [8.536, 2.916, 8.261], [1.566, 0.809, 10.6], [9.628, 4.562, 4.23], [0.085, 4.265, 7.204], [10.605, 7.242, 5.742], [2.739, 6.906, 8.096], [6.867, 2.191, 0.041], [2.003, 5.394, 5.54], [5.125, 5.561, 6.211], [3.656, 9.014, 10.156], [2.009, 6.44, 0.393], [8.368, 8.265, 10.168], [3.805, 1.509, 2.056], [10.445, 3.554, 10.578], [6.855, 4.856, 1.382], [0.282, 10.418, 5.431], [7.686, 4.979, 6.631], [0.567, 8.871, 0.349], [1.319, 2.996, 1.979], [3.414, 9.215, 2.247], [5.915, 10.419, 1.352], [6.49, 1.307, 3.465], [5.429, 4.786, 9.032], [2.193, 3.728, 9.581], [3.448, 0.008, 7.531], [8.118, 5.477, 9.885], [8.966, 2.444, 1.989], [4.126, 1.916, 9.798], [5.626, 9.294, 4.312], [5.646, 8.006, 7.718], [2.817, 8.264, 5.224], [1.289, 5.761, 2.82], [3.748, 3.188, 4.371], [9.533, 0.5, 10.255]], "Zn": [[0.562, 4.085, 3.479], [6.202, 3.827, 5.898], [2.518, 1.441, 8.586], [8.308, 3.123, 3.715], [0.375, 7.086, 1.392], [4.157, 8.099, 3.839], [9.501, 9.491, 0.318], [7.497, 1.026, 1.673], [7.591, 6.792, 0.528], [3.07, 5.654, 1.814], [5.321, 0.776, 10.709], [3.94, 3.665, 8.669], [0.304, 10.789, 9.129], [10.615, 1.462, 6.047], [5.747, 4.016, 0.021], [4.814, 8.734, 0.856], [7.316, 4.42, 8.477], [4.191, 1.559, 6.077], [1.993, 10.062, 1.145], [4.498, 9.579, 8.511], [10.493, 3.056, 8.691], [4.518, 6.325, 7.957], [9.193, 6.796, 9.007], [6.185, 5.903, 2.913], [3.792, 5.08, 4.886], [1.006, 5.034, 10.258], [9.268, 3.971, 6.181], [1.724, 3.551, 6.27]]}}, "run_times": ["melt and quench on the learned potential PET-MAD-S 1.6 (with VASP's single points, to correct its pressure), 6 runs (101 atoms): 2,913 to 5,319 s each on 16 vCPUs (AMD EPYC, Intel Xeon).", "r²SCAN+rVV10 relaxation in VASP, 6 runs (101 atoms): 875 to 11,194 s each on 16 vCPUs (AMD EPYC, Intel Xeon).", "r²SCAN response to a field in VASP, 4 runs (101 atoms): 1,867 to 4,570 s each on 16 vCPUs (AMD EPYC, Intel Xeon).", "r²SCAN+rVV10 force constants in VASP, 4 runs (101 atoms): 2,103 to 3,224 s each on 16 vCPUs (AMD EPYC, Intel Xeon).", "r²SCAN+rVV10 elastic constants in VASP, 6 runs (101 atoms): 2,431 to 4,163 s each on 16 vCPUs (AMD EPYC, Intel Xeon).", "HSE06 levels in VASP, 4 runs (101 atoms): 292 to 536 s each on 16 vCPUs (AMD EPYC, Intel Xeon).", "r²SCAN optical spectrum in VASP, 4 runs (101 atoms): 1,558 to 3,444 s each on 16 vCPUs (AMD EPYC, Intel Xeon).", "r²SCAN response to a field in VASP (again, by damped steps, as the Born charges had missed their sum rule) (101 atoms): 7,189 s on 16 vCPUs (Intel Xeon)."]}